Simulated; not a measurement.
{"formula": "NbC", "space_group": "Fm-3m", "property": "sound speeds, the Debye temperature, and rough estimates of the thermal conductivity", "method": {"name": "Christoffel's equation for sound, starting from the crystal as relaxed in r²SCAN+D4", "program": "dft", "run_in": "r²SCAN+D4", "by_quantity": ["Debye temperature, longitudinal speed of sound, transverse speed of sound: r²SCAN+D4, from the elastic constants"], "in_general": "The elastic constants, from strained cells in the ground state's own method, give the speeds and the Debye temperature. Cahill's model gives the conductivity of a glass, and Slack's formula a rough one for the crystal, with no scattering calculated and the anharmonicity guessed from Poisson's ratio. In our test on 51 measured crystals, with r²SCAN's elastic constants, Slack's was typically off by a factor of 2.6, either way. The ground state's own program gives the stresses. Our own scripts fit the elastic constants to them, and apply the published formulas."}, "values": {"longitudinal_sound_speed_of_a_polycrystal_in_km/s": 8.83, "shear_sound_speed_of_a_polycrystal_in_km/s": 5.29, "Debye_mean_of_the_sound_speeds_in_km/s": 5.83, "highest_sound_speed_in_any_direction_in_km/s": 9.42, "lowest_sound_speed_in_any_direction_in_km/s": 4.86, "acoustic_impedance_of_a_polycrystal_in_MRayl": 68.8, "Debye_temperature_from_the_elastic_constants_in_K": 776, "least_lattice_thermal_conductivity_at_300_K_by_Cahill's_model_in_W/(m_K)": 1.52, "lattice_thermal_conductivity_at_300_K_by_Slack's_formula_in_W/(m_K)": null}, "structure": {"cell": {"a": 4.473}, "sites": [["Nb", "4a", 0, 0, 0], ["C", "4b", 0.5, 0.5, 0.5]], "relaxed_in": "r²SCAN+D4", "starting_structure": "a measured one from the Crystallography Open Database"}, "notes_on_the_results": {"notes": ["Sound, from the elastic constants by the DFT code's r²SCAN+D4: in a polycrystal 8.83 km/s lengthwise and 5.29 in shear, from a bulk modulus of 317 GPa, a shear modulus of 218 GPa and a density of 7.79 g/cm³. Its acoustic impedance is 68.8 MRayl.", "The three waves' speeds in km/s are 9.42, 4.86 and 4.86 along a. Over all directions they range from 4.86 to 9.42.", "Debye temperature: 776 K, from a mean speed of 5.83 km/s, which is over the single crystal's directions and weights the slowest waves most.", "Cahill's model gives 1.52 W/(m K) at 300 K for the conductivity that its lattice would have as a glass, which is roughly the least that it could have.", "In r²SCAN+D4 it is a metal, whose electrons carry and scatter heat, so Slack's estimate is left out.", "A scan of these strained cells with the program dftd4 found no sharp step in D4."]}, "run_times": {"this_calculation": ["r²SCAN+D4 relaxation in a fixed cell for the elastic constants, 2 runs (2 atoms, 26×26×26 k-mesh, 1 step): 7 to 20 s each on 16 vCPUs.", "r²SCAN+D4 relaxation in a fixed cell for the elastic constants (2 atoms, 26×26×26 k-mesh, 1 step): 5 s on 4 vCPUs (AMD EPYC).", "dftd4, D4 dispersion coefficients under strain (2 atoms): 1 s on 4 vCPUs (AMD EPYC).", "Together these used 7.6 vCPU-minutes."]}}